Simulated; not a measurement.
{"formula": "Ca5Cu6O12", "space_group": "P2/c", "property": "vacancy", "of": {"defect": "Ca vacancy", "charge": 0}, "method": {"name": "r²SCAN supercell, relaxed in a fixed cell", "program": "dft", "known_error": "In 25 pure metals the vacancy's energy was 0.3 eV from the measured one on average and up to 1.1 eV off, and five vacancies other than O's in compounds with a gap were 0.2 to 1.1 eV too low; no alloy or metallic compound was checked, and of magnetic compounds only two oxides, whose O vacancies were 0.3 and 0.9 eV too high."}, "notes": ["Those differ slightly, which adds to the error of any difference between the runs, and can by itself fail a check.", "Only the neutral defect was calculated, though in a crystal with a gap a charged one may cost less.", "An element's sites are numbered in the order in which the structure lists them.", "The remaining notes are on the crystal's structure and ground state.", "r²SCAN can choose the wrong magnetic order, or give one to a crystal that really has none."], "caution": "The crystal's structure or ground state is in some doubt; see the notes after the results.", "structure": {"cell": {"a": 5.434, "b": 6.354, "c": 16.799, "beta": 104.76}, "sites": [["Ca", "2e", 0, 0.26, 0.25], ["Ca", "4g", 0.005, 0.2505, 0.452], ["Ca", "4g", 0.0126, 0.2443, 0.8545], ["Cu", "2b", 0.5, 0.5, 0], ["Cu", "2f", 0.5, 0.018, 0.25], ["Cu", "4g", 0.4929, 0.0126, 0.082], ["Cu", "4g", 0.494, 0.4828, 0.6655], ["O", "4g", 0.2485, 0.4407, 0.5649], ["O", "4g", 0.2513, 0.0613, 0.9771], ["O", "4g", 0.2524, 0.0496, 0.1527], ["O", "4g", 0.2637, 0.4568, 0.3929], ["O", "4g", 0.264, 0.4693, 0.7323], ["O", "4g", 0.2704, 0.0038, 0.8117]], "relaxed_in": "r²SCAN", "starting_structure": "a calculated one from the Materials Project"}, "values": {"formation_energy_with_its_atom_put_in_its_element_eV": null, "element_as": null, "change_of_net_moment_muB": null}, "ground_state": {"method": "r²SCAN", "program": "dft", "energy_above_hull_meV_per_atom": 14, "magnetic_order": "antiferromagnetic"}, "notes_on_the_results": {"notes": ["Its energy isn't settled. The crystal itself has a lower form, into which the defect lets it relax. With the atom put back, the supercell of 184 atoms relaxes to 2 meV per atom under the crystal, or 0.44 eV in all. There O has moved furthest, by 0.17 Å, and to within 0.1 Å the space group is P2_1/c. It changes the moments of atoms over 5.0 Å away by up to 0.3 μB, so the supercell has left the crystal's magnetic state. In a supercell of 184 atoms that repeats every 12.6 Å, the calculation gave 6.74 eV for the vacancy on Ca2, against fcc Ca (space group Fm-3m). The vacancy is set against the supercell relaxed without it, which lies 0.44 eV under the undistorted crystal. The cell's net moment changed by 1.97 μB. A lone vacancy's energy in this crystal may be very different, so nothing here counts as a value. A learned potential (PET-OMat) gave DFT its first guess. 12 further starting structures for DFT had a new bond between two of the vacancy's anions. Those that finished gave no clearly lower form.", "The remaining notes are on the crystal's structure and ground state.", "Without a U, the gap in r²SCAN of a compound with moments on an open d shell can be several times too narrow."]}, "run_times": {"this_property": ["Choice of a supercell: 2 s on 16 vCPUs (Intel Xeon).", "The learned potential PET-OMat, relaxations of a supercell with a vacancy (183 atoms, 3 defect positions): 7.3 min on 16 vCPUs (AMD EPYC).", "r²SCAN relaxation in a fixed cell, 17 runs (9 k-points, spin-polarised): from 14 min (184 atoms, 7 steps) to 60 min (183 atoms, 25 steps) on 16 vCPUs (AMD EPYC), summing to 9.4 h.", "r²SCAN single point, 33 runs (spin-polarised): from 71 s (92 atoms, 18 k-points) to 24 min (183 atoms, 18 k-points) on 16 vCPUs, summing to 5.3 h.", "r²SCAN single point, 3 runs (183 atoms, 9 k-points, spin-polarised): 1.9 to 2.5 h each on 16 vCPUs (AMD EPYC), summing to 6.8 h.", "r²SCAN relaxation in a fixed cell (183 atoms, 9 k-points, spin-polarised, 15 steps): 20 min on 16 vCPUs (AMD EPYC).", "r²SCAN single point, 3 runs (183 atoms, spin-polarised): from 6.5 min (9 k-points) to 8.9 min (18 k-points) on 16 vCPUs (AMD EPYC), summing to 22 min.", "r²SCAN relaxation in a fixed cell, unfinished (183 atoms, 9 k-points, spin-polarised): 8.4 h on 16 vCPUs (AMD EPYC).", "Together these used 491 vCPU-hours.", "Its runs, timed or not, include those on the perfect crystal, but not any shared ones behind its element's energy."]}}